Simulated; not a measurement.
{"formula": "SrPd5Sn2", "space_group": "Immm", "property": "relaxed structure and formation energy", "method": {"name": "r²SCAN", "program": "dft", "known_error": "On alloys and other crystals with few anions or none in our tests, it missed measured formation enthalpies by 0.05 eV per atom and volumes by 1.5% on average. Its competing phases and elements may have used any of our builds. Put on one zero, their energies agreed within 0.13 meV per atom in nine of ten, but about one magnetic run in fifty ended in another state."}, "notes": ["A learned potential took the relaxation's first steps, and DFT finished it. No distortion of lower symmetry was looked for, except any that an order of spins or orbitals brings, so the crystal may be unstable against one.", "The values with spin–orbit coupling rest on a further run, with no atom moved. All the others leave it out.", "The hull is built from a list of measured and predicted phases of these elements, in the same method. Most of those were relaxed by a learned potential and then loosely by DFT, which in a few left the potential's cell as it was.", "In our tests the cohesive energies of 22 transition metals missed by 0.4 eV per atom on average, and a compound carries its elements' errors in proportion.", "The states at the Fermi level are averaged over about 0.1 eV.", "A label such as Pd1 counts that element's sites, in the structure's order.", "The formation energy is relative to fcc Sr (ferromagnetic in r²SCAN, unlike the real metal; the moments lower that metal by about 8 meV per Sr atom), fcc Pd (ferromagnetic in r²SCAN, unlike the real metal; the moments lower that metal by about 10 meV per Pd atom) and grey Sn.", "Our list of phases has no other structure of this formula, so none was compared.", "r²SCAN puts grey tin, the reference for Sn, about 0.1 eV per atom too far below white tin, the metal (against the real difference in Mehl et al., arXiv:2010.07168). So a metal's formation energy can be about 0.1 eV too high for each Sn atom, as our fit to measured intermetallics also finds, with a wide scatter. That changes its energy above the hull only where elemental Sn is a competing phase."], "values": {"formation_energy_eV_per_atom": -0.556, "energy_above_hull_meV_per_atom": 84, "cohesive_energy_eV_per_atom": 4.16, "band_gap_eV": 0.0, "states_at_fermi_level_per_eV_per_atom": 0.48, "unenhanced_sommerfeld_coefficient_mJ_per_K2_per_mol_of_atoms": 1.13, "density_g_per_cm3": 8.89, "volume_Å3_per_atom": 20.01, "magnetic_order": "none", "formation_energy_with_spin_orbit_eV_per_atom": -0.551, "band_gap_with_spin_orbit_eV": 0.0, "states_at_fermi_level_with_spin_orbit_per_eV_per_atom": 0.48, "dimensions_of_bonding": 3, "is_polar": false, "nearest_neighbours_Å": {"Pd–Sn": 2.61, "Sr–Pd": 3.36}, "neighbours": {"Sr": "10 Pd (8 at 3.36 and 2 at 3.65 Å) and 4 Sn at 3.44 Å", "Pd1": "2 Sn at 2.62 Å, 8 Pd at 2.87 Å and 2 Sr at 3.65 Å", "Pd2": "3 Sn (1 at 2.61 and 2 at 2.73 Å), 6 Pd (4 at 2.80 to 2.90 and 2 at 3.32 Å) and 2 Sr at 3.36 Å", "Sn": "7 Pd (2 at 2.61, 1 at 2.62 and 4 at 2.73 Å) and 2 Sr at 3.44 Å"}, "lowest_mixture_of_other_formulas": [{"formula": "Sr2Pd9Sn3", "space_group": "Cmcm", "share_of_atoms": 0.438, "formation_energy_eV_per_atom": -0.64, "structure_is_by_analogy": true}, {"formula": "SrPd4Sn2", "space_group": "I4/mcm", "share_of_atoms": 0.438, "formation_energy_eV_per_atom": -0.678, "structure_is_by_analogy": true}, {"formula": "Pd3Sn", "space_group": "Pm-3m", "share_of_atoms": 0.125, "formation_energy_eV_per_atom": -0.5, "structure_is_from": "the Materials Project"}], "energy_above_that_mixture_meV_per_atom": 84}, "structure": {"cell": {"a": 4.072, "b": 7.296, "c": 10.777}, "sites": [["Sr", "2a", 0, 0, 0], ["Pd", "2d", 0.5, 0, 0.5], ["Pd", "8l", 0, 0.192, 0.3653], ["Sn", "4j", 0.5, 0, 0.2572]], "relaxed_in": "r²SCAN", "before_relaxation": {"source": "a calculated one from the Alexandria database", "space_group": "Immm", "cell": {"a": 4.07, "b": 7.373, "c": 10.916}, "sites": [["Sr", "2a", 0, 0, 0], ["Pd", "2d", 0.5, 0, 0.5], ["Pd", "8l", 0, 0.1929, 0.3654], ["Sn", "4j", 0.5, 0, 0.2567]]}}, "notes_on_the_results": {"notes": ["No lower state came from starting with parallel spins."]}, "run_times": {"relaxation_and_ground_state": ["The learned potential PET-MAD, first guess at the structure, which DFT may not use (8 atoms): 16 s on 4 vCPUs (AMD EPYC).", "r²SCAN single point, 5 runs (8 atoms): from 13 s (288 k-points, spin-polarised, light settings) to 35 s (540 k-points) on 4 vCPUs, summing to 1.8 min.", "r²SCAN relaxation, 2 runs (8 atoms): 9 s (540 k-points, 5 steps) and 11 s (288 k-points, 7 steps) on 16 vCPUs (AMD EPYC).", "r²SCAN single point with band energies (8 atoms, 288 k-points, bands at 233 k-points): 11 s on 16 vCPUs (AMD EPYC).", "r²SCAN single point with density of states (8 atoms, 135 k-points, 1,080-point k-mesh for the density of states): 10 s on 16 vCPUs (AMD EPYC).", "r²SCAN+SOC single point with density of states (8 atoms, 135 k-points, 1,080-point k-mesh for the density of states): 27 s on 16 vCPUs (AMD EPYC).", "Together these used 26 vCPU-minutes."]}}